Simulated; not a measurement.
{"formula": "V5Mn4Co", "space_group": "P4/mmm", "property": "orbital make-up of the electronic states", "method": {"name": "r²SCAN, with Löwdin's projections of the states", "program": "our DFT code", "known_error": "In our tests on 61 crystals, our DFT code and VASP agreed within 0.05 eV on a centre and 1 point on a share nine times in ten, but another choice of orbitals often changes a share by 10 to 60% of itself, and typically moves a centre by 0.1 eV, or by 0.3 for an early metal's d and 0.7 for a metal's p."}, "notes": ["Our DFT code projects the states on free atoms' orbitals, made orthogonal by Löwdin's method, and our own script averages over energy, so counts and shares are approximate.", "A shell's centre is the mean energy of the middle 80% of its filled states, over all its element's atoms, and its marks are the means around their 10% and 90% points. Its count includes its share of the bonds, so a formally empty shell has one too.", "Energies are from the Fermi level, and states are counted down to −12 eV, or −17 for V 3d. A shell may have gaps between its marks, so its centre is a mean and needn't be a level. Weight in a distant band can pull a mark far out, and the centre too.", "Densities of states are of both spins, and are converged to about 5%, except beside narrow peaks and in dips. Those at the Fermi level are averaged over about 0.1 eV, so beside a steep edge they take in its tail.", "The rest of the states lies in shells that aren't named, such as most elements' outer s, or in no orbital, as between the atoms. Most metals' empty p shells aren't projected on, so their neighbours' counts and shares take in part of that weight.", "The remaining notes are on the crystal's structure and ground state.", "r²SCAN puts the magnetic metals Cr, Fe and Co too low in energy beside many of their compounds, so one that has been made can seem unstable, most of all where that element is among its competing phases.", "r²SCAN can give a metal moments that are too large, or that the real one lacks, and can choose the wrong order.", "r²SCAN's large moments on V made several metals' volumes over 5% too large in our tests."], "values": {"filled_shells": {"V 3d": {"electrons_per_atom": 3.9, "centre_eV": -2.06, "lower_mark_eV": -3.9, "upper_mark_eV": -0.6}, "Mn 3d": {"electrons_per_atom": 5.8, "centre_eV": -2.55, "lower_mark_eV": -3.8, "upper_mark_eV": -1.1}, "Co 3d": {"electrons_per_atom": 7.8, "centre_eV": -2.51, "lower_mark_eV": -4.1, "upper_mark_eV": -1.3}}, "states_at_the_fermi_level_per_eV_per_atom": 0.51, "mean_states_per_eV_per_atom_in_ranges_from_the_fermi_level": {"−1.5 to 0 eV": 0.93, "−0.3 to 0 eV": 0.51, "0 to 0.3 eV": 0.6, "0 to 1.5 eV": 0.95}, "shares_at_the_fermi_level_percent": {"V 3d": 51, "Mn 3d": 25, "Co 3d": 4, "the rest": 20}, "states_at_the_fermi_level_per_eV_per_atom_of_its_element": {"V 3d": 0.52, "Mn 3d": 0.32, "Co 3d": 0.19}}, "structure": {"cell": {"a": 2.966, "c": 14.626}, "sites": [["V", "1a", 0, 0, 0], ["V", "2g", 0, 0, 0.2031], ["V", "2g", 0, 0, 0.4049], ["Mn", "2h", 0.5, 0.5, 0.1013], ["Mn", "2h", 0.5, 0.5, 0.303], ["Co", "1d", 0.5, 0.5, 0.5]], "relaxed_in": "r²SCAN", "starting_structure": "a calculated one from the Alexandria database"}, "ground_state": {"method": "r²SCAN", "program": "our DFT code", "energy_above_hull_meV_per_atom": 36, "magnetic_order": "ferrimagnetic"}, "notes_on_the_results": {"notes": ["Within 1.5 eV of the Fermi level the density of states, per eV and atom and averaged over about 0.1 eV, is highest (1.90) at the upper end of that range. Within 1.5 eV of the Fermi level it is lowest (0.50) at −0.05 eV."]}, "run_times": {"this_property": ["Our DFT code, r²SCAN single point with density of states (10 atoms, 432 k-points, 2,420-point k-mesh for the density of states, spin-polarised): 44 s on 16 vCPUs (AMD EPYC)."]}}